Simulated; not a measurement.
{"formula": "C10H10N2O8S2Zn", "space_group": "P-1", "property": "spin–orbit splittings at the band edges", "method": {"name": "r²SCAN with spin–orbit coupling", "program": "dft", "known_error": "In our tests on 11 semiconductors with no atom heavier than tellurium, r²SCAN's split-off energies were typically 5% under the measured ones (in Carrier and Wei, arXiv:cond-mat/0403409), while its gaps are usually too narrow, and its spin splittings have had only one test against measurement (Sakano et al., arXiv:1205.3005)."}, "notes": ["The bands, and so the gap, were made self-consistent with spin–orbit coupling, with no atom moved.", "The crystal has an inversion, which with time reversal keeps every level twofold, so no band's spins are split.", "Coordinates of k are in the reciprocal axes of the conventional cell.", "The remaining notes are on the crystal's structure and ground state.", "The gap in r²SCAN+rVV10 is typically 20 to 30% too narrow, by our tests."], "values": {"r²SCAN_gap_without_the_coupling_eV": 2.79, "r²SCAN_gap_with_the_coupling_eV": 2.79, "valence_top_at": "near k = (0.5, 0.38, 0.12)", "conduction_bottom_at": "near k = (0.5, −0.42, 0.25)", "valence_spin_splitting_meV": 0, "valence_spin_splitting_coefficient_α_eV_Å": 0, "conduction_spin_splitting_meV": 0, "conduction_spin_splitting_coefficient_α_eV_Å": 0}, "structure": {"cell": {"a": 8.343, "b": 8.726, "c": 10.064, "alpha": 77.25, "beta": 67.26, "gamma": 87.24}, "sites": [["N", "2i", 0.0019, 0.2057, 0.1809], ["N", "2i", 0.2693, 0.4369, 0.2064], ["H", "2i", 0.0471, 0.6809, 0.8219], ["H", "2i", 0.0505, 0.1336, 0.5789], ["H", "2i", 0.1214, 0.6859, 0.4274], ["H", "2i", 0.1445, 0.8595, 0.5952], ["H", "2i", 0.1411, 0.2606, 0.9561], ["H", "2i", 0.2124, 0.4116, 0.4291], ["H", "2i", 0.2531, 0.752, 0.958], ["H", "2i", 0.2554, 0.9913, 0.9515], ["H", "2i", 0.3157, 0.3227, 0.208], ["H", "2i", 0.3366, 0.4753, 0.9801], ["Zn", "2i", 0.4831, 0.2405, 0.5397], ["C", "2i", -0.003, 0.0504, 0.6836], ["C", "2i", 0.0523, 0.899, 0.6897], ["C", "2i", 0.1088, 0.1678, 0.0547], ["C", "2i", 0.1155, 0.9052, 0.188], ["C", "2i", 0.1606, 0.6438, 0.3267], ["C", "2i", 0.1687, 0.018, 0.0551], ["C", "2i", 0.1722, 0.7424, 0.1931], ["C", "2i", 0.211, 0.4912, 0.3305], ["C", "2i", 0.2377, 0.6819, 0.0656], ["C", "2i", 0.2852, 0.5278, 0.0757], ["O", "2i", 0.1211, 0.5033, 0.8223], ["O", "2i", 0.2757, 0.3359, 0.6584], ["O", "2i", 0.3105, 0.6195, 0.5719], ["O", "2i", 0.3559, 0.9059, 0.7371], ["O", "2i", 0.3654, 0.1608, 0.4335], ["O", "2i", 0.3973, 0.1502, 0.1879], ["O", "2i", 0.3959, 0.9099, 0.3612], ["O", "2i", 0.4356, 0.4868, 0.7467], ["S", "2i", 0.2885, 0.4873, 0.703], ["S", "2i", 0.456, 0.0806, 0.3072]], "relaxed_in": "r²SCAN+rVV10", "starting_structure": "a measured one from the Crystallography Open Database"}, "ground_state": {"method": "r²SCAN+rVV10", "program": "dft", "energy_above_hull_meV_per_atom": 193, "magnetic_order": "none"}, "notes_on_the_results": {"notes": ["Without the coupling, neither edge is a threefold level that lies clear of the other bands, so no split-off energy is given."]}, "run_times": {"this_property": ["r²SCAN single point, 2 runs (66 atoms): 12 s (18 k-points) and 29 s (72 k-points) on 16 vCPUs (AMD EPYC).", "r²SCAN single point with band energies, 3 runs (66 atoms, 18 k-points): from 19 s (bands at 30 k-points) to 31 s (bands at 70 k-points) on 16 vCPUs (AMD EPYC), summing to 71 s.", "r²SCAN+SOC single point with band energies (66 atoms, 18 k-points, with a search for the band edges over many further k-points): 34 s on 16 vCPUs (AMD EPYC).", "Together these used 39 vCPU-minutes."]}}